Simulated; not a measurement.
{"formula": "Nd3Os4Ge13", "space_group": "Pm-3n", "property": "Mössbauer parameters", "of": {"nucleus": "189Os"}, "method": {"name": "r²SCAN", "program": "our DFT code", "known_error": "These runs use's own PAW data, which differ from the ground state's."}, "notes": ["The parameters are for atoms at rest. Velocities are for the γ ray of 36.2 keV. The coupling is eQVzz, for the ground level's tabulated quadrupole moment Q of +860 mb (Stone, IAEA, INDC(NDS)-0833, 2021).", "The isomer shift is against a source of ¹⁸⁹Ir, from the density at the nucleus by a straight line that is fitted to the measured shifts of 5 sites. So few sites, none of them in an alloy, make the known error itself unsure, and three of them are complex ions, which we calculated in salts of our own choice. We haven't compared this nucleus's calculated couplings with measured ones. Any hyperfine field from the 4f moments of Nd is left out.", "Spin–orbit coupling is left out, which can move the gradients at and beside Os. In our tests it moved some heavy elements' by next to nothing, and Bi's in Bi₂Se₃ by over half.", "The remaining notes are on the crystal's structure and ground state.", "Nd is calculated as trivalent, with its 4f electrons held in the core, so their moment and levels are left out. Its PAW file is pslibrary's, regenerated with an added f projector that was set by agreement with VASP.", "The ground state's values with spin–orbit coupling are our DFT code's without it, plus the changes that VASP finds in r²SCAN, since our DFT code can't add it with our PAW files that hold 4f electrons in the core."], "structure": {"cell": {"a": 9.124}, "sites": [["Nd", "6c", 0.25, 0, 0.5], ["Os", "8e", 0.25, 0.25, 0.25], ["Ge", "2a", 0, 0, 0], ["Ge", "24k", 0, 0.1443, 0.291]], "relaxed_in": "r²SCAN", "starting_structure": "a calculated one from the Materials Project"}, "values": {"sites": {"Os": {"isomer_shift_mm_per_s": 0.36, "quadrupole_coupling_mm_per_s": 3.92, "Vzz_1e21_V_per_m2": 5.51, "asymmetry": 0, "Vzz_axis": "along ⟨111⟩"}}}, "ground_state": {"method": "r²SCAN", "program": "our DFT code", "energy_above_hull_meV_per_atom": 66, "magnetic_order_without_4f_moments": "none"}, "notes_on_the_results": {"notes": ["By Löwdin's projections in our DFT code, Os's d orbitals hold 7.21 electrons, and dxy + dx²−y² − (dxz + dyz)/2 − dz² is +0.18, with z along the axis of Vzz. These counts move charge from anions to cations, so they compare only between sites with like neighbours, and to about 0.03 electron. A positive imbalance makes Vzz more positive, but uneven p orbitals, which aren't counted, often outweigh it."]}, "run_times": {"this_property": ["Our DFT code, r²SCAN single point with electric field gradients (40 atoms, 128 k-points): 3.4 min on 4 vCPUs (Intel Xeon).", "Our DFT code, r²SCAN single point with electric field gradients on a coarser k-mesh as a check (40 atoms, 5×5×5 k-mesh): 93 s on 4 vCPUs (Intel Xeon).", "Our DFT code, r²SCAN single point (40 atoms, 128 k-points): 67 s on 16 vCPUs (Intel Xeon).", "Together these used 38 vCPU-minutes."]}}